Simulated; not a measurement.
{"formula": "Zn3In2S6", "space_group": "P3m1", "property": "relaxed structure and ground state", "method": {"name": "r²SCAN", "program": "dft", "in_general": "The crystal is relaxed with density functional theory in a plane-wave PAW code, using r²SCAN, a meta-GGA functional, with spin. DFT starts from a learned potential's guess (PET-MAD or PET-OMat) where that lies near the starting structure, and from the starting structure too where the guess goes far. A few collinear magnetic orders are tried wherever a moment survives, and the relaxation keeps the starting symmetry unless such an order lowers it. All this is at 0 K, for perfectly ordered crystals, without zero-point energy, spin–orbit coupling, a Hubbard U or long-range dispersion forces."}, "structure": {"cell": {"a": 3.876, "c": 18.251}, "sites": [["Zn", "1a", 0, 0, 0], ["Zn", "1a", 0, 0, 0.4229], ["Zn", "1b", "1/3", "2/3", 0.5899], ["In", "1b", "1/3", "2/3", 0.1843], ["In", "1c", "2/3", "1/3", 0.7963], ["S", "1a", 0, 0, 0.2391], ["S", "1a", 0, 0, 0.5572], ["S", "1a", 0, 0, 0.8769], ["S", "1b", "1/3", "2/3", 0.0462], ["S", "1b", "1/3", "2/3", 0.3862], ["S", "1b", "1/3", "2/3", 0.7244]], "relaxed_in": "r²SCAN", "starting_structure": "a calculated one from the Materials Project", "before_relaxation": {"space_group": "P3m1", "cell": {"a": 3.906, "c": 18.784}, "sites": [["Zn", "1a", 0, 0, 0], ["Zn", "1a", 0, 0, 0.4266], ["Zn", "1b", "1/3", "2/3", 0.5981], ["In", "1b", "1/3", "2/3", 0.1764], ["In", "1c", "2/3", "1/3", 0.8028], ["S", "1a", 0, 0, 0.2313], ["S", "1a", 0, 0, 0.5636], ["S", "1a", 0, 0, 0.8804], ["S", "1b", "1/3", "2/3", 0.0429], ["S", "1b", "1/3", "2/3", 0.3894], ["S", "1b", "1/3", "2/3", 0.7323]]}}, "values": {"volume_Å3_per_atom": 21.59, "density_g_per_cm3": 4.32, "formation_energy_eV_per_atom": -0.81, "cohesive_energy_eV_per_atom": 3.26, "band_gap_eV": 0.25, "least_direct_gap_eV": 0.25, "magnetic_order": "none"}, "notes_on_the_results": {"notes": ["Relaxed Zn₃In₂S₆: space group P3m1, 11 atoms in the primitive cell, 21.59 Å³ per atom, 4.32 g/cm³", "Neighbours: Zn1, Zn2 and Zn3 have 4 S at 2.25 to 2.46 Å [ZnS₄ tetrahedron, angles 105 to 114°]. In1 has 4 S (3 at 2.45 and 1 at 2.52 Å) [InS₄ tetrahedron, angles 104 to 114°]. In2 has 6 S (3 at 2.59 and 3 at 2.68 Å) [InS₆ octahedron, angles 85 to 97°]. S1 has 3 In at 2.45 Å. S2 has 4 Zn (3 at 2.32 and 1 at 2.45 Å). S3 and S6 have 1 Zn at 2.25 to 2.46 Å and 3 In at 2.59 to 2.68 Å. S4 has 3 Zn at 2.39 Å and 1 In at 2.52 Å. S5 has 3 Zn at 2.34 Å. The shortest Zn–Zn distance is 3.78 Å and In–In 3.88 Å.", "The strongest bonds, judged by their lengths, form layers, and the shortest contact between those is Zn–S at 3.35 Å.", "DFT ends in this structure both from the starting structure and from a learned potential's guess.", "Formation energy: −0.810 eV per atom, from hcp Zn (space group P6_3/mmc), tetragonal In (space group I4/mmm) and orthorhombic S₈ (space group Fddd).", "Magnetism: no moments survive from a start with parallel spins.", "Band gap (r²SCAN): 0.25 eV, direct, at Γ. The valence bands are as high at A, to within 0.01 eV."]}, "run_times": {"this_calculation": ["r²SCAN single point, 6 runs (11 atoms): from 10 s (98 k-points, light settings) to 21 s (200 k-points) on 4 vCPUs (Intel Xeon), summing to 98 s.", "r²SCAN relaxation, 2 runs (11 atoms): 9 s (144 k-points, 7 steps) and 20 s (200 k-points, 2 steps) on 16 vCPUs.", "r²SCAN relaxation (11 atoms, 98 k-points, 7 steps): 28 s on 4 vCPUs (Intel Xeon).", "r²SCAN single point with band energies (11 atoms, 144 k-points, bands at 79 k-points): 10 s on 16 vCPUs (Intel Xeon).", "r²SCAN single point with band energies (11 atoms, 144 k-points, bands at 12 k-points): 13 s on 4 vCPUs (Intel Xeon).", "Together these used 20 vCPU-minutes."]}}